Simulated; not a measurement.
{"formula": "Ag5CuF8", "space_group": "I-4", "property": "dielectric response", "method": {"name": "r²SCAN finite displacements for the vibrations and the Born charges, by forces and Berry phases, and HSE06 perturbation theory for the electronic permittivity, at 0 K, in its magnetic order", "program": "dft", "known_error": "In our tests of this method on magnetic insulators in which HSE06 gave a value, most of them with a U, the electronic permittivity was typically 5% from the measured one (12 crystals, whose mean errors reached 10%), and the static one typically 7% (15, many measured at room temperature, whose mean errors reached 21%), but no tested crystal had a moment on a 4d or 5d metal."}, "notes": ["Perturbation theory here doesn't take r²SCAN with spin, so the electronic permittivity is HSE06's, on the same structure.", "The indices and the reflectance, at normal incidence, hold well below the gap and above the vibrations, and the polarisability is by Clausius and Mossotti's relation. A single permittivity is a mean over directions, and the single index and the reflectance follow from the mean electronic permittivity. The principal indices are listed lowest first, and the birefringence is their spread.", "Tensors have x along a and y in the plane of a and b, and a Born tensor is that of the atom at its site's listed position, with a row for each direction of the field. An element's sites are numbered in the structure's order.", "The listed frequencies are harmonic, at Γ and transverse, with each degenerate set given once. Stability away from Γ wasn't calculated.", "The static permittivity is for a cell that keeps its shape, so it leaves out any part from a piezoelectric strain.", "The remaining notes are on the crystal's structure and ground state.", "r²SCAN can choose the wrong magnetic order, or give one to a crystal that really has none."], "caution": "Some of these results are doubtful; see the notes after them.", "values": {"static_permittivity": 15.9, "electronic_permittivity": 4.02, "ionic_permittivity": 11.8, "refractive_index": 2.01, "principal_refractive_indices": [1.783, 2.107, 2.107], "birefringence": 0.324, "reflectance_below_the_gap": 0.112, "electronic_polarisability_Å3_per_formula_unit": 21.9, "static_permittivity_tensor": [[8.62, 0, 0], [0, 8.62, 0], [0, 0, 30.3]], "electronic_permittivity_tensor": [[4.44, 0, 0], [0, 4.44, 0], [0, 0, 3.18]], "born_charges_e": [{"site": "Ag1", "mean": 2.57, "tensor": [[2.92, 0.26, 0], [-0.26, 2.92, 0], [0, 0, 1.86]]}, {"site": "Ag2", "mean": 1.2, "tensor": [[0.97, 0.38, -0.06], [0.2, 1.23, -0.37], [-0.1, -0.2, 1.4]]}, {"site": "Cu", "mean": 2.07, "tensor": [[2.39, 0.23, 0], [-0.23, 2.39, 0], [0, 0, 1.41]]}, {"site": "F1", "mean": -1.23, "tensor": [[-1.18, 0.09, 0.3], [-0.31, -1.39, 0.11], [0.12, 0.31, -1.11]]}, {"site": "F2", "mean": -1.13, "tensor": [[-0.83, -0.15, -0.24], [0.66, -1.46, 0.29], [-0.05, 0.08, -1.11]]}], "infrared_active_frequencies_cm-1": [45, 47, 58, 60, 85, 87, 95, 118, 141, 153, 175, 200, 218, 231, 285, 290, 320, 330, 349, 431], "permittivity_that_each_adds": [2.53, 0.1, 0.36, 2.66, 0.1, 0.05, 3.44, 0.09, 0.16, 0.08, 0.52, 0.06, 0.51, 0.04, 0.58, 0.0, 0.05, 0.01, 0.23, 0.28], "other_optical_frequencies_cm-1": [60, 63, 89, 129, 181, 184, 211, 330, 438], "highest_polar_longitudinal_frequency_cm-1": 460}, "structure": {"cell": {"a": 6.758, "c": 8.011}, "sites": [["Ag", "2a", 0, 0, 0], ["Ag", "8g", 0.0813, 0.2405, 0.6203], ["Cu", "2c", 0, 0.5, 0.25], ["F", "8g", 0.0495, 0.2252, 0.283], ["F", "8g", 0.0668, 0.3061, 0.9489]], "relaxed_in": "r²SCAN", "starting_structure": "a calculated one from the Alexandria database"}, "ground_state": {"method": "r²SCAN", "program": "dft", "energy_above_hull_meV_per_atom": 23, "magnetic_order": "ferromagnetic", "kind_of_order_is_decided_in_this_method": false}, "notes_on_the_results": {"notes": ["Those differ slightly, which adds to the error of any difference between the runs, and can by itself fail a check.", "Of the 11.8 that the ions add to the mean permittivity, 3.44 comes from the vibration at 95 cm⁻¹ (kinetic energy 49% F and 48% Cu), 2.66 from that at 60 cm⁻¹ (64% Ag, 21% Cu and 15% F) and 2.53 from that at 45 cm⁻¹ (84% Ag and 12% F). The polar vibrations' mean frequency, weighted by what each adds and taken over inverse squares, is 68 cm⁻¹.", "The lowest optical vibration's kinetic energy is 84% Ag and 12% F, and the highest one's 100% F.", "Where the gap without exact exchange is narrow or closed, as it is here, HSE06's electronic permittivity can be far off.", "For comparison, the crystal was relaxed again and calculated wholly in PBEsol, with a U of 5 eV on Ag and 7 eV on Cu. Its volume there is 0.2% smaller. Its gap on the k-mesh is then 1.07 eV. That gives a mean electronic permittivity of 4.23 and a static one of 15.6, with the lowest vibration at 42 cm⁻¹. That relaxation, and any run in PBEsol with phonons or Berry phases, count in this record's times, but not in its values.", "The remaining notes are on the crystal's structure and ground state.", "The magnetic order is undecided, since the lowest states are too close to rank with confidence.", "The gap depends on the order: in r²SCAN and on the same k-points, another state, with opposed spins and no net moment, has a gap that is 0.12 eV wider.", "Without a U, the gap in r²SCAN of a compound with moments on an open d shell can be several times too narrow."]}, "run_times": {"this_property": ["r²SCAN finite-difference Γ-point phonons with their ground state (14 atoms, 192 k-points, spin-polarised): 13 min on 16 vCPUs (Intel Xeon).", "r²SCAN single point with Berry-phase polarisation, 23 runs (14 atoms, 6×6×6 k-mesh, spin-polarised): 10 to 71 s each on 16 vCPUs, summing to 16 min.", "HSE06 single point (14 atoms, 4×4×4 k-mesh, spin-polarised): 1.8 min on 16 vCPUs (Intel Xeon).", "HSE06 DFPT permittivity and Born charges with their ground state (14 atoms, 4×4×4 k-mesh, further k-points of its own for the field's response, spin-polarised): 8.1 min on 32 vCPUs (Intel Xeon).", "r²SCAN finite-difference Γ-point phonons with their ground state (14 atoms, 10×10×10 k-mesh, spin-polarised): 42 min on 16 vCPUs (AMD EPYC).", "PBEsol+U single point, 5 runs (14 atoms, spin-polarised): from 6 s (3×3×3 k-mesh, light settings) to 28 s (192 k-points) on 4 vCPUs (AMD EPYC), summing to 72 s.", "PBEsol+U search for the lowest filling of the orbitals, 2 runs (14 atoms, 16 k-points, spin-polarised, light settings): 6 to 15 s each on 4 vCPUs (AMD EPYC).", "PBEsol+U relaxation (14 atoms, 108 k-points, spin-polarised, 8 steps): 11 s on 16 vCPUs (AMD EPYC).", "PBEsol+U single point with band energies (14 atoms, 192 k-points, bands at 55 k-points, spin-polarised): 19 s on 16 vCPUs (AMD EPYC).", "PBEsol+U single point with band energies, 2 runs (14 atoms, 192 k-points, spin-polarised): 26 s (bands at 15 k-points) and 30 s (bands at 21 k-points) on 4 vCPUs (AMD EPYC).", "PBEsol+U DFPT Γ-point phonons, permittivity and Born charges with their ground state (14 atoms, 5×5×5 k-mesh, further k-points of its own for the field's response, spin-polarised): 76 s on 16 vCPUs (AMD EPYC).", "Together these used 24 vCPU-hours."]}}